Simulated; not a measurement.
{"formula": "K2LaYS4", "space_group": "P2/m", "property": "Bader charges", "method": {"name": "r²SCAN+rVV10, with Bader's analysis of the density", "program": "our DFT code", "known_error": "In our tests on over 100 crystals, our DFT code's and VASP's mean charges of an element differed by 0.01 e in the median, and by about 0.3 e at most, in perchlorates, where our DFT code's match a calculation with all the electrons."}, "notes": ["A Bader charge is not an oxidation state: in a salt it's usually smaller, and in an alloy it also counts how the atoms share the space.", "Our own script averages the atoms' charges, and gives any maximum of the density on a bond between two like atoms of a non-metal or metalloid to those atoms.", "The remaining notes are on the crystal's structure and ground state.", "The gap in r²SCAN+rVV10 is typically 20 to 30% too narrow, by our tests."], "structure": {"cell": {"a": 7.192, "b": 4.148, "c": 7.65, "beta": 108.21}, "sites": [["K", "1a", 0, 0, 0], ["K", "1e", 0.5, 0.5, 0], ["La", "1f", 0, 0.5, 0.5], ["Y", "1g", 0.5, 0, 0.5], ["S", "2m", 0.2485, 0, 0.7102], ["S", "2n", 0.2752, 0.5, 0.2941]], "relaxed_in": "r²SCAN+rVV10", "starting_structure": "a calculated one from the Alexandria database"}, "values": {"mean_charges_e": {"K": 0.81, "La": 1.91, "Y": 2.04, "S": -1.39}, "mean_basin_volumes_Å3": {"K": 21.1, "La": 21.0, "Y": 14.9, "S": 34.7}}, "ground_state": {"method": "r²SCAN+rVV10", "program": "our DFT code", "energy_above_hull_meV_per_atom": 11, "magnetic_order": "none"}, "run_times": {"this_property": ["Our DFT code, r²SCAN+rVV10 single point with Bader charges (8 atoms, 168 k-points): 36 s on 4 vCPUs (Intel Xeon)."]}}